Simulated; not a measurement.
{"formula": "ZnGa2Se4", "space_group": "I-4", "property": "point defect", "of": {"defect": "Li on Zn's site"}, "method": {"name": "HSE06 supercell at one k-point, with the atoms held where r²SCAN left them after a search in PBEsol, and corrected for its size", "program": "VASP 6.6.1, with our DFT code for the band gap and the permittivities, and pydefect 0.10.1 for the correction", "known_error": "Only two deep acceptors' levels were checked, which were 0.06 and 0.13 eV deeper than measured; it binds localised holes less deeply than our study in r²SCAN, by up to 2 eV in the widest gaps."}, "notes": ["Charges from +1 to −1 were calculated, in a supercell of 56 atoms whose images lie 11.1 Å apart. There, at one mean-value k-point, away from Γ, VASP relaxed eight defect structures with PBEsol, and then, with r²SCAN, the best at each charge that the defect held. A relaxation stops, often at its first step in the second functional, once it is predicted to gain under 4 meV more in the first or 8 meV in the second, and that gain is counted. One that runs out of steps may have up to 50 meV left. The size correction (after Kumagai and Oba) uses a static permittivity of 9.6 to 10.1 by axis.", "Only the nearest neighbours are listed, so longer bonds may be left out.", "The remaining notes are on the crystal's structure and ground state.", "The gap in r²SCAN is typically 20 to 30% too narrow, by our tests."], "caution": "Some of these results are doubtful; see the notes after them.", "values": {"host_band_gap_eV": 2.52, "stable_charges": [0, -1], "further_charges_may_be_stable": true, "transition_levels": [{"charges": "0/-1", "above_valence_band_eV": null, "below_conduction_band_eV": null}]}, "structure": {"cell": {"a": 5.569, "c": 10.929}, "sites": [["Zn", "2a", 0, 0, 0], ["Ga", "2b", 0, 0, 0.5], ["Ga", "2c", 0, 0.5, 0.25], ["Se", "8g", 0.2362, 0.257, 0.6322]], "relaxed_in": "r²SCAN", "starting_structure": "a calculated one from the Materials Project"}, "ground_state": {"method": "r²SCAN", "program": "our DFT code", "energy_above_hull_meV_per_atom": 0, "magnetic_order": "none"}, "notes_on_the_results": {"notes": ["VASP then ran HSE06 on two of the defect's structures and on the perfect cell, with the atoms held. Those are the states that were stable in r²SCAN or might become so, and the hybrid hasn't tested any other charge. The valence-band top is the perfect cell's highest level, moved by r²SCAN's step from its k-point to the true top, and the gap of 2.5 eV is HSE06's by our DFT code.", "As the Fermi level rises through the gap, the defect's charge goes from 0 to −1. (0/−1) isn't settled: at a charge of 0, the study in r²SCAN, with self-interaction taken out, traps its hole, and the hybrid binds it less than that study does, and by under 0.6 eV if at all, on a structure from that study. It isn't known whether the defect can turn positive.", "Counting from the valence-band top, the study from r²SCAN's energies, in the same gap, has (0/−1) at 0.42 eV. That study's energy at a charge of 0 isn't plain r²SCAN's, whose self-interaction tends to spread a carrier. The trapped hole's energy is taken from its orbital, as calculated in the same structure without that carrier.", "At a charge of −1, it has 4 Se at 2.51 Å, where Zn had 4 Se at 2.47 Å.", "With self-interaction taken out, the study in r²SCAN traps a hole 0.42 eV from the valence-band top, at a charge of 0. Methods can differ by half an eV or more on such a carrier, even on one structure.", "These further numbers aren't settled. A state at a charge of 0 isn't counted, since a carrier is bound less than in r²SCAN with its self-interaction taken out. If it is counted, then by HSE06's own states, at 0 and −1, (0/−1) lies 0.19 eV above the valence-band top.", "No starting structure put a second hole into the first one's distortion, so a state with two may lie lower than any here, which would deepen its level or add one.", "HSE06 often makes so wide a gap too narrow, by a few tenths of an eV or, in the widest, by over 2 eV, so levels may lie further from one edge or both than is given, and one just inside the true gap may be missed."]}, "run_times": {"this_property": ["Our DFT code, r²SCAN single point (7 atoms, 4×4×4 k-mesh): 7 s on 4 vCPUs (AMD EPYC).", "Our DFT code, HSE06 single point with band energies (7 atoms, 4×4×4 k-mesh, bands at 2 k-points): 37 s on 16 vCPUs (AMD EPYC).", "Our DFT code, r²SCAN single point with band energies (7 atoms, 128 k-points, bands at 4 k-points): 13 s on 4 vCPUs (AMD EPYC).", "Our DFT code, r²SCAN DFPT Γ-point phonons, permittivity and Born charges with their ground state (7 atoms, 5×5×5 k-mesh, further k-points of its own for the field's response): 41 s on 16 vCPUs (AMD EPYC).", "pydefect, finite-size charge corrections, 14 runs: 2 to 3 s each on 4 vCPUs (AMD EPYC), summing to 34 s.", "Its runs, timed or not, include those on the perfect crystal, and the semilocal search for the defect's structures."]}}